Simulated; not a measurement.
{"formula": "C4H8GeO8", "space_group": "P2_1/c", "property": "band gap under pressure", "method": {"name": "r²SCAN+rVV10, from cells of slightly less and more volume with the shape and atoms relaxed, at 0 K", "program": "dft", "known_error": "In our tests of r²SCAN on nine mostly stiff crystals without moments, the gap's dE/d ln V was on average 1.0 eV from the measured one and its dE/dP 7 meV per GPa, though a soft crystal's error per GPa can be many times that."}, "notes": ["Its molecules, chains or layers are only weakly bound to one another, so the modulus, and any slope per GPa, is rough.", "The remaining notes are on the crystal's structure and ground state.", "In a crystal of molecules, the gap in r²SCAN+rVV10 was typically 35 to 45% narrower than by G₀W₀ in our tests."], "caution": "Some of these results are doubtful; see the notes after them.", "structure": {"cell": {"a": 4.813, "b": 5.848, "c": 13.164, "beta": 104.38}, "sites": [["Ge", "2a", 0, 0, 0], ["H", "4e", 0.1205, 0.1959, 0.3764], ["H", "4e", 0.4013, 0.142, 0.2549], ["H", "4e", 0.397, 0.1231, 0.9099], ["H", "4e", 0.4691, 0.7163, 0.8423], ["C", "4e", 0.0879, 0.1704, 0.643], ["C", "4e", 0.3527, 0.1817, 0.1715], ["O", "4e", 0.0654, -0.0026, 0.6937], ["O", "4e", 0.1083, 0.7344, 0.939], ["O", "4e", 0.2271, 0.1925, 0.9303], ["O", "4e", 0.3167, 0.5214, 0.6113]], "relaxed_in": "r²SCAN+rVV10", "starting_structure": "a measured one from the Crystallography Open Database"}, "values": {"gap_slope_with_pressure_meV_per_GPa": -19.2, "gap_slope_with_log_volume_eV": 0.45, "least_direct_gap_slope_with_log_volume_eV": 0.35, "hydrostatic_bulk_modulus_GPa": 23.4}, "ground_state": {"method": "r²SCAN+rVV10", "program": "dft", "energy_above_hull_meV_per_atom": 114, "band_gap_eV": 5.54, "magnetic_order": "none"}, "notes_on_the_results": {"notes": ["With 2% less and more volume (steps of 0.02 in ln V), and the shape and atoms relaxed, the pressure changes by +0.51 and −0.42 GPa, which is a bulk modulus of 23.4 GPa. Each 1% of volume changes a by 0.17%, b by 0.25% and c by 0.57%, and the angles too.", "The r²SCAN+rVV10 gap changes by −8 meV when squeezed and by +9 meV when stretched, so dE/d ln V is 0.45 eV and dE/dP is −19.2 meV per GPa.", "The least direct gap changes by −6 meV when squeezed and by +8 meV when stretched, so its dE/d ln V is 0.35 eV and its dE/dP is −14.9 meV per GPa.", "A slope of under 1 eV in the volume is within the method's error, so even its sign is unsure.", "The remaining notes are on the crystal's structure and ground state.", "Its volume ends 7% smaller than in the measured structure from which it began. The calculation leaves out thermal and zero-point expansion."]}, "run_times": {"this_property": ["r²SCAN+rVV10 relaxation in a fixed cell, 9 runs (42 atoms, 112 k-points): from 21 s (1 step) to 71 s (8 steps) on 16 vCPUs (Intel Xeon), summing to 5.8 min.", "r²SCAN+rVV10 single point with band energies, 3 runs (42 atoms, 30 k-points): from 10 s (bands at 43 k-points) to 20 s (bands at 44 k-points) on 16 vCPUs (Intel Xeon), summing to 42 s.", "Together these used 1.7 vCPU-hours."]}}